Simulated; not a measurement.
{"formula": "Sc12Ni6Ge", "space_group": "Im-3", "property": "relaxed structure and formation energy", "method": {"name": "r²SCAN", "program": "dft", "known_error": "On alloys and other crystals with few anions or none in our tests, it missed measured formation enthalpies by 0.05 eV per atom and volumes by 1.5% on average."}, "notes": ["A learned potential took the relaxation's first steps, and DFT finished it. No distortion of lower symmetry was looked for, except any that an order of spins or orbitals brings, so the crystal may be unstable against one.", "The hull is built from a list of measured and predicted phases of these elements, in the same method. Most of those were relaxed by a learned potential and then loosely by DFT, which in a few left the potential's cell as it was.", "In our tests the cohesive energies of 22 transition metals missed by 0.4 eV per atom on average, and a compound carries its elements' errors in proportion.", "The states at the Fermi level are averaged over about 0.1 eV.", "The formation energy is relative to hcp Sc (ferromagnetic in r²SCAN, unlike the real metal; the moments lower it by about 40 meV per atom), ferromagnetic fcc Ni and diamond Ge.", "Our list of phases has no other structure of this formula, so none was compared."], "caution": "Some of these results are doubtful; see the notes after them.", "values": {"formation_energy_eV_per_atom": -0.41, "energy_above_hull_meV_per_atom": 31, "cohesive_energy_eV_per_atom": 4.63, "band_gap_eV": 0.0, "states_at_fermi_level_per_eV_per_atom": 1.15, "unenhanced_sommerfeld_coefficient_mJ_per_K2_per_mol_of_atoms": 2.72, "density_g_per_cm3": 4.48, "volume_Å3_per_atom": 18.82, "magnetic_order": "ferromagnetic", "kind_of_order_is_decided_in_this_method": false, "net_moment_μB_per_formula_unit": 0.84, "dimensions_of_bonding": 3, "is_polar": false, "nearest_neighbours_Å": {"Ni–Ni": 2.37, "Sc–Ni": 2.43, "Sc–Ge": 3.14}, "neighbours": {"Sc": "4 Ni (1 at 2.43, 2 at 2.74 and 1 at 3.16 Å), 1 Ge at 3.14 Å and 9 Sc (4 at 3.29, 4 at 3.34 and 1 at 3.35 Å)", "Ni": "1 Ni at 2.37 Å and 8 Sc (2 at 2.43, 4 at 2.74 and 2 at 3.16 Å)", "Ge": "12 Sc at 3.14 Å [icosahedron]"}, "lowest_mixture_of_other_formulas": [{"formula": "Sc2Ni", "space_group": "Pnma", "share_of_atoms": 0.684, "formation_energy_eV_per_atom": -0.337, "structure_is_by_analogy": true}, {"formula": "ScNi", "space_group": "Pm-3m", "share_of_atoms": 0.175, "formation_energy_eV_per_atom": -0.466, "structure_is_from": "the Materials Project"}, {"formula": "Sc5Ge3", "space_group": "P6_3/mcm", "share_of_atoms": 0.14, "formation_energy_eV_per_atom": -0.919, "structure_is_from": "the Materials Project"}], "energy_above_that_mixture_meV_per_atom": 31}, "structure": {"cell": {"a": 8.943}, "sites": [["Sc", "24g", 0, 0.1873, 0.297], ["Ni", "12e", 0.1323, 0, 0.5], ["Ge", "2a", 0, 0, 0]], "relaxed_in": "r²SCAN", "before_relaxation": {"source": "a calculated one from the Alexandria database", "space_group": "Im-3", "cell": {"a": 8.978}, "sites": [["Sc", "24g", 0, 0.1873, 0.2953], ["Ni", "12e", 0.1328, 0, 0.5], ["Ge", "2a", 0, 0, 0]]}}, "notes_on_the_results": {"notes": ["Its moments are too faint for the states to be ranked, so the kind of order isn't decided.", "The relaxed crystal is itself among the listed phases, one from Alexandria.", "DFT often gives a metal weak moments that the real one lacks, so this one's may not be real."]}, "run_times": {"relaxation_and_ground_state": ["The learned potential PET-OMat, first guess at the structure, which DFT may not use (19 atoms): 10 s on 4 vCPUs (AMD EPYC).", "r²SCAN single point, 4 runs (19 atoms): from 14 s (5×5×5 k-mesh, light settings) to 99 s (5×5×5 k-mesh, spin-polarised, light settings) on 4 vCPUs (Intel Xeon), summing to 3.6 min.", "r²SCAN single point, 7 runs (spin-polarised): from 39 s (19 atoms, 256 k-points) to 3.2 min (38 atoms, 108 k-points, light settings) on 16 vCPUs (Intel Xeon), summing to 12 min.", "r²SCAN relaxation (19 atoms, 5×5×5 k-mesh, spin-polarised, 5 steps): 3.1 min on 16 vCPUs (Intel Xeon).", "r²SCAN single point with band energies (19 atoms, 256 k-points, bands at 59 k-points, spin-polarised): 2.4 min on 16 vCPUs (Intel Xeon).", "Together these used 5.0 vCPU-hours."]}}